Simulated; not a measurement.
{"formula": "SrCa2LaAu4", "space_group": "R-3m", "property": "surface energy and work function", "of": {"face": "(0 1 -1 2)", "termination": "half a plane of Ca, with 2 Au at 1.08 Å beneath it as cut"}, "method": {"name": "r²SCAN on a slab", "program": "dft", "known_error": "In our r²SCAN tests, work functions were 0.2 eV too low on average and up to 0.7 (37 faces of 16 crystals), and five elements' mean surface energies within 21% of measurement; compounds' are untested."}, "notes": ["The surface stress is rough: in our test on one face of a metal, it went from 0.8 to 1.9 N/m with the mesh and the thickness.", "The cut leaves half of one plane on each side, and a face that ends in a whole plane can have very different values.", "The cut breaks 16.8 Ca–Au (3.17 to 3.27 Å), 8.4 Sr–Ca (3.68 Å), 4.2 Au–Au (3.60 Å), 4.2 Ca–La (3.73 Å), 4.2 La–Au (3.18 Å) and 4.2 Sr–Au (3.24 Å) bonds per nm², for the two new faces together.", "The slab is bare and stoichiometric. A learned potential (PET-OMat) chose its cut and starting positions, from which r²SCAN relaxed it. A reconstruction may have been missed, and no other thickness was tried.", "The values leave out spin–orbit coupling."], "values": {"surface_energy_J_per_m2": 0.76, "work_function_eV": 2.76, "tensile_surface_stress_averaged_over_directions_N_per_m": 0.5, "outer_atoms_move_out_from_slab_middle_A": {"Ca": -0.1}}, "structure": {"cell": {"a": 5.237, "c": 25.698}, "sites": [["Sr", "3a", 0, 0, 0], ["Ca", "6c", 0, 0, 0.2515], ["La", "3b", 0, 0, 0.5], ["Au", "6c", 0, 0, 0.1287], ["Au", "6c", 0, 0, 0.3787]], "relaxed_in": "r²SCAN", "starting_structure": "a calculated one from the Alexandria database", "slab": {"atoms": 24, "thickness_A": 12.8, "surface_cell": {"a": 5.24, "b": 9.08, "gamma": 90.0}}}, "ground_state": {"method": "r²SCAN", "program": "dft", "energy_above_hull_meV_per_atom": 38, "magnetic_order": "none"}, "notes_on_the_results": {"notes": ["Another cut of this face gives 0.76 J/m², as the mean of its two sides."]}, "run_times": {"this_property": ["The learned potential PET-OMat, first guess at the structure, which DFT may not use (8 atoms): 7 s on 4 vCPUs (Intel Xeon).", "The learned potential PET-OMat, screening and relaxations of candidate slabs, 3 runs (at most 112 atoms): from 33 s (1 face) to 3.3 min (15 faces) on 16 vCPUs, summing to 4.8 min.", "r²SCAN relaxation in a fixed cell, 7 runs (cell with vacuum): from 35 s (16 atoms, 49 k-points, 4 steps) to 1.8 min (48 atoms, 21 k-points, 6 steps) on 16 vCPUs, summing to 7.4 min.", "r²SCAN single point, 12 runs: from 18 s (8 atoms, 968 k-points) to 2.5 min (16 atoms, 660 k-points) on 16 vCPUs, summing to 13 min.", "Together these used 6.6 vCPU-hours.", "These runs were for 7 cuts of its faces together."]}}